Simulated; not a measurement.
{"formula": "K5Y2Si4O13F", "space_group": "P2_1/m", "property": "point defect", "of": {"defect": "Y vacancy", "site": ["Y", "2e", 0.0944, 0.25, 0.8691]}, "method": {"name": "r²SCAN supercell at one k-point, searched from several starting structures in PBEsol, corrected for its size, and set against HSE06's band edges", "program": "VASP 6.6.1, with our DFT code for the band edges and the permittivity, and pydefect 0.10.1 for the correction"}, "notes": ["The remaining notes are on the crystal's structure and ground state.", "The gap in r²SCAN is typically 20 to 30% too narrow, by our tests."], "caution": "Some of these results are doubtful; see the notes after them.", "structure": {"cell": {"a": 7.145, "b": 5.779, "c": 17.972, "beta": 92.45}, "sites": [["K", "2e", 0.0246, 0.25, 0.2502], ["K", "2e", 0.2932, 0.25, 0.6838], ["K", "2e", 0.2984, 0.25, 0.4949], ["K", "2e", 0.6284, 0.25, 0.8049], ["K", "2e", 0.7687, 0.25, 0.0107], ["Y", "2e", 0.0944, 0.25, 0.8691], ["Y", "2e", 0.8303, 0.25, 0.6099], ["Si", "2e", 0.2129, 0.25, 0.0766], ["Si", "2e", 0.4615, 0.25, 0.3261], ["Si", "2e", 0.5836, 0.25, 0.168], ["Si", "2e", 0.8362, 0.25, 0.4166], ["O", "2e", 0.1806, 0.25, 0.9865], ["O", "2e", 0.431, 0.25, 0.2343], ["O", "2e", 0.446, 0.25, 0.0917], ["O", "2e", 0.6891, 0.25, 0.3413], ["O", "2e", 0.7195, 0.25, 0.4921], ["O", "4f", 0.0441, 0.5161, 0.5929], ["O", "4f", 0.1268, 0.0179, 0.1126], ["O", "4f", 0.2931, 0.5173, 0.8283], ["O", "4f", 0.3739, 0.0146, 0.3558], ["F", "2e", 0.9592, 0.25, 0.742]], "relaxed_in": "r²SCAN", "starting_structure": "a calculated one from the Materials Project"}, "values": {"stable_charges": null, "transition_levels": null, "formation_energy_with_fermi_level_at_valence_band_top_eV": null, "formation_energy_with_fermi_level_in_mid_gap_eV": null}, "ground_state": {"method": "r²SCAN", "program": "our DFT code", "energy_above_hull_meV_per_atom": 0, "magnetic_order": "none"}, "notes_on_the_results": {"notes": ["Charges from +1 to −3 were calculated, in a supercell of 100 atoms whose images lie 9.2 Å apart. There, at one mean-value k-point, away from Γ, VASP relaxed 36 defect structures with PBEsol, and then, with r²SCAN, the best at each charge that the defect held. A relaxation stops, often at its first step in the second functional, once it is predicted to gain under 4 meV more in the first or 8 meV in the second, and that gain is counted. One that runs out of steps may have up to 50 meV left. The size correction (after Kumagai and Oba) uses a static permittivity of 8.1 to 11.4 by axis. Of two sites it is on the one that is lowest at a charge of −3, by 0.62 eV in PBEsol. Its other charges were started only there, and on another site its levels may differ.", "The band edges are HSE06's, by our DFT code, 6.2 eV apart. Aligned by the mean electrostatic potential, HSE06's valence-band top lies 0.78 eV below r²SCAN's, and its conduction-band bottom 0.21 eV above r²SCAN's, whose gap is 5.18 eV with the supercell's settings. Unless it is said below, a deep level stays put while those edges move, so its depth changes by that edge's shift.", "The defect's levels aren't settled, since at a charge of −1 a run didn't finish or didn't settle.", "The study goes on without counting those runs of the defect, so none of the numbers below is settled. As the Fermi level rises through the gap, the defect's charge goes from +1 to −1, then −2, then −3. (+1/−1) lies 1.32 eV above the valence-band top and 4.85 eV below the conduction-band bottom. It takes more than one electron at once, but there the charge 0 lies 0.06 eV higher, so near that a negative U isn't shown. (−1/−2) isn't settled: it comes out 1.75 eV above the valence-band top and 4.42 eV below the conduction-band bottom, but would move towards the trapped hole's level by as much as that one is too deep. The crossing (−1/−3) doesn't depend on that, and lies 2.38 eV above the valence-band top. (−2/−3) lies 3.01 eV above the valence-band top and 3.16 eV below the conduction-band bottom: its hole traps itself on a single O (one with 4 K and 1 Si neighbours). That comes from the closed shell's own orbital, counted from the band edge, which avoids the self-interaction that spreads such a carrier. This level moves with that edge, so HSE06's shift is no part of its depth.", "At a charge of −3, its 5 nearest O (at first 2.17 to 2.25 Å away) move about 0.2 Å outwards, and its nearest F (at first 2.44 Å away) moves about 0.5 Å outwards. At a charge of −1, one K atom nearby moves 3.1 Å, into the empty site, and then has 5 O at 2.54 to 2.73 Å and 1 F at 2.94 Å, while one other K atom moves 2.7 Å towards the site, and two O have formed a bond of 1.48 Å. At a charge of +1, one O atom nearby moves 2.4 Å, into the empty site, and then has 2 O at 1.45 to 1.49 Å, while 2 other O atoms move 1.6 to 2.3 Å. At a charge of −2 the defect has the trapped hole. 79% of its orbital is on one O, with 11% on another O nearby. The first O's bond to Si, of 1.58 Å, lengthens by 0.08 Å, and its 4 bonds to K, of 2.56 to 2.71 Å, lengthen by between 0.07 and 0.59 Å.", "Formation energy, not settled: 2.44 eV with the Fermi level in mid-gap (4.29 eV at the valence-band top and −6.82 eV at the conduction-band bottom), under the conditions of growth that favour the defect most, with a chemical potential, counted from the element at 0 K, of −8.61 eV for Y, in equilibrium with O₂ gas at 1000 K and 1 bar, solid K₃YSi₂O₇ (structure by analogy), solid K₉Y₃Si₁₂O₃₂F₂ from the Materials Project and solid KF from the Materials Project. Under the conditions that favour it least, it costs 5.81 eV more. Where the energy is below zero, the defect would form until it had moved the Fermi level.", "At a charge of −2 the defect can capture an electron from the conduction-band bottom, which frees 3.16 eV. Its luminescence isn't settled, since its levels aren't, so these numbers are only for information. The atoms then move, by 6.2 amu^½ Å in mass-weighted distance, and give 1.48 eV to phonons, so the emission peaks at 1.68 eV. Of that relaxation, 0.26 eV is the correction for the cell's size, mostly for the ions' polarisation beyond it. The motion and its forces are only those within the cell. By the forces that set off that motion, the phonons' mean energy is 73 meV, and so the Huang–Rhys factor is 20. That makes the band 0.78 eV wide at half its height in the cold, and 0.82 eV at 300 K. The two states' parabolas cross 0.48 eV up, which is the classical barrier to capture without light. Any error in HSE06's gap passes into these energies.", "At a charge of +1 and −1 at least one starting structure didn't settle, or rearranged the whole cell, and is left out. At a charge of −1 or above, the vacancy's holes can bond the anions around it in many ways. So further starting structures brought those anions together, or moved one towards the empty site. The most promising new structures, if any, were also relaxed in r²SCAN, and count where it finds them clearly lower. A still lower one isn't ruled out.", "At a charge of −1 it has in effect become K on Y's site beside a vacancy of K. No barrier to that change was calculated, so a plain vacancy may persist, with other levels. Only the nearest neighbours are listed, so longer bonds may be left out."], "on_the_method": {"known_error": "This sort of defect wasn't checked systematically, but donors' levels deeper than 0.1 eV were 0.4 eV from measured ones on average, and anion vacancies' 0.6 eV; formation energies were 0.5 eV off for Schottky and Frenkel pairs, nearly all in halides, and a like calculation of neutral oxygen vacancies was 0.8 eV off."}}, "run_times": {"this_property": ["Our DFT code, r²SCAN single point (50 atoms, 12 k-points): 25 s on 4 vCPUs (AMD EPYC).", "Our DFT code, HSE06 single point (50 atoms, 8 k-points): 61 s on 32 vCPUs (AMD EPYC).", "Our DFT code, r²SCAN single point with band energies (50 atoms, 24 k-points, bands at 4 k-points): 12 s on 16 vCPUs (AMD EPYC).", "Our DFT code, r²SCAN DFPT Γ-point phonons, permittivity and Born charges with their ground state (50 atoms, 12 k-points, further k-points of its own for the field's response): 2.6 min on 16 vCPUs (AMD EPYC).", "pydefect, finite-size charge corrections, 36 runs: 2 to 7 s each on 4 vCPUs, summing to 2.3 min.", "Its runs, timed or not, include those on the perfect crystal, and any on an element, but not those behind its hull of competing phases."]}}